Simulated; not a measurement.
{"step": "Al(CH3CH(CH2)CH3)(Me-amd)* → Al(Me-amd)* + CH3CH(CH2)CH3*", "abbreviations": {"CH3CH(CH2)CH3": "isobutyl, C4H9", "Me-amd": "N,N'-dimethylacetamidinate, C4H9N2"}, "face": "θ-CuAl₂(101)", "about": "Part of a network of reactions for the thermal atomic layer deposition of CuAl2 on itself. The slab was cut from the crystal at rev-vdW-DF2's lattice (a = 6.044, c = 4.870 Å), and is 6.3 Å thick, with its lowest 42% of atoms held and Al and Cu outermost. In rev-vdW-DF2 its surface energy is 20% above that of the lowest face that was tried, (001), at chemical potentials midway between those of the film's equilibria with its two neighbouring solids. In rev-vdW-DF2's tests of this slab with Cl, CO and an adatom, a finer k-mesh than the energies' moved an energy of adsorption by up to 0.03 eV (2.5%), a wider cell (where the site was the same) by 0.01 eV (1.1%), and more held layers by 0.11 eV (10.4%), where the percentages are of those energies' mean size. By rev-vdW-DF2's static energies this ending would take up more Al even at the film's Al-poor limit, so a lone fragment here binds to a face that would probably be partly covered. The film is taken to be this form of the crystal, though it may grow in another, or be amorphous.", "method": "Plane-wave PAW DFT in our DFT code. rev-vdW-DF2 made the structures and vibrations, from starts that learned potentials proposed, and r²SCAN+rVV10, optB88-vdW and RPBE are single points on those structures. optB88-vdW is close kin to rev-vdW-DF2, so their agreement shows little, and RPBE has no dispersion, so it binds large fragments too weakly. A star marks what is adsorbed. Each fragment is alone in its cell on a clean face, where a film that grows is crowded and rough. Energies are electronic, with no zero-point energy unless they say so. The slab is Al64Cu32, with its lowest 40 atoms held, in a cell of 1.88 nm² by 25 Å, with a dipole correction. Its k-mesh is 2×2 shifted for structures and 2×2 shifted for energies, which are extrapolated from a Gaussian smearing of 0.2 eV. Each energy had a search for lower electronic states. rev-vdW-DF2's also tested for a magnet, and the other methods have spin only where it found one. Wavenumbers are with the slab held still, so by the reduced mass the stretch of a bond to one of its atoms is too low, by up to about half where that atom is much the lighter. Reactants and products are each at their lowest found, and apart, from runs that aren't among those timed here. Atoms count as bonded within 1.22 times the sum of their covalent radii plus 0.1 Å, and hollows of different stacking aren't told apart.", "search": "The learned potential PET-MAD began 18 scans and 40 guesses with the bonds half made, and refined the lowest, which it also tried at 24 other places. Another learned potential climbed from 32 copies of the lowest tops. DFT tried 2 of the lowest paths, and a lower one may exist. Moves between sites and conformers are taken to be faster than the step. One calculator jumped between all these structures, which is the likely cause of any warning on its trajectory's energy.", "known_errors": ["Against 15 barriers of small molecules on Ru, Rh, Ir and NiAl, derived from measurements (three are those of functionals that match molecular beams, one of them RPBE), the mean absolute error was 0.41 eV (46% of the mean size) in rev-vdW-DF2, 0.50 (55%) in r²SCAN+rVV10, 0.35 (39%) in optB88-vdW and 0.16 (18%) in RPBE. On average rev-vdW-DF2 put the 7 from the gas 0.56 eV (77%) too low, the 5 splittings on the surface 0.29 eV (31%) too low and the 3 recombinations 0.28 eV (22%) too high. In rev-vdW-DF2, 29 differences between them of over 0.2 eV (0.87 on average) were 58% off, and 86% had the right sign. So rev-vdW-DF2 missed our pass mark (0.2 eV and 25%, with differences under 50% off and 85% right in sign). RPBE met it. Trends between faces are barely tested. No measured case had a halogen, a precursor or a large ligand, or was on Mo or a silicide.", "In all 26 whole reactions that were checked against tabulated enthalpies (of metal halides, carbonyls and RuO₄), all four methods put the way from the gaseous precursor to the film too far uphill, by a mean 1.6 to 1.9 eV a molecule (47% to 57% of the mean size). Their spread doesn't show this error, and how it's shared among the steps is unknown.", "A random 162 steps were searched again on PET-MAD alone, about three times as hard and from another seed. In rev-vdW-DF2 its top was over 0.1 eV lower (about 14% of a typical barrier) in 24, and that much higher in 11. Only 10 of the lower ones were converged saddles that lead to the products, and those were at most 0.5 eV lower.", "As a test of the program alone, VASP made r²SCAN+rVV10 single points on the same structures for 1099 steps of smaller fragments without spin. Its barriers differed from our DFT code's by a mean 0.004 eV (0.6% of their mean size), and by at most 0.03."], "outcome": "The top is a saddle that was converged on DFT's forces, with a negative curvature along its mode. DFT relaxations from its two sides gave the structures before and after it. Those could stop at 0.05 eV/Å, so either may be a shelf and no true minimum.", "top_above_the_reactants_eV": {"rev-vdW-DF2": 0.66, "r²SCAN+rVV10": 0.61, "optB88-vdW": 0.69, "RPBE": 0.45, "range": "0.24 eV, 40% of their mean size (0.08 eV without RPBE)"}, "reaction_energy_eV": {"rev-vdW-DF2": 0.17, "r²SCAN+rVV10": 0.01, "optB88-vdW": 0.26, "RPBE": 0.04, "range": "0.25 eV, 208% of their mean size (0.25 eV without RPBE)", "signs": "too near zero to tell"}, "rates": {"about": "By transition-state theory, at kT/h over the highest in free energy of the top and the two sides, with no tunnelling, diffusion or count of equivalent paths. Where two fragments meet, a constant is per site, and is to be multiplied by both coverages. The adsorbate's atoms vibrate harmonically on a rigid slab, with imaginary modes and those under 50 cm⁻¹ raised to that, which understates the entropy of what is loosely bound.", "°C": [200, 300, 400], "forward": {"rev-vdW-DF2_zero_point_change_to_the_top_eV": -0.02, "rev-vdW-DF2_prefactor_over_the_top_at_300_°C_per_s": "9.9e+12", "log10_rate_constant_per_s": {"rev-vdW-DF2": [6.2, 7.4, 8.3], "r²SCAN+rVV10": [6.7, 7.9, 8.7], "optB88-vdW": [5.9, 7.1, 8.0], "RPBE": [8.4, 9.3, 9.9], "range": [2.5, 2.2, 1.9], "range_without_RPBE": [0.8, 0.8, 0.7]}}, "backward": {"rev-vdW-DF2_zero_point_change_to_the_top_eV": -0.04, "rev-vdW-DF2_prefactor_over_the_top_at_300_°C_per_s": "2.2e+13", "log10_rate_constant_per_s": {"rev-vdW-DF2": [8.4, 9.3, 10.0], "r²SCAN+rVV10": [7.4, 8.4, 9.2], "optB88-vdW": [9.1, 9.9, 10.4], "RPBE": [9.4, 10.1, 10.6], "range": [2.0, 1.7, 1.4], "range_without_RPBE": [1.7, 1.5, 1.2]}}}, "in_rev-vdW-DF2": {"apart": {"Al(CH3CH(CH2)CH3)(Me-amd)*": "Al to 1 Al and 1 Cu; N to 1 Al", "Al(Me-amd)*": "Al to 5 Al and 1 Cu; N to 1 Al", "CH3CH(CH2)CH3*": "C to 1 Al"}, "along_the_path": {"before": {"eV_against_the_top_on_the_structures_mesh": -0.01, "parting_Al1–C2_Å": 2.27, "bonded": "Al to 1 Al and 1 Cu; C to 1 Al"}, "top": {"eV_against_the_top_on_the_structures_mesh": 0.0, "parting_Al1–C2_Å": 2.54, "bonded": "Al to 1 Al and 1 Cu; C to 1 Al"}, "after": {"eV_against_the_top_on_the_structures_mesh": -0.18, "parting_Al1–C2_Å": 3.63, "bonded": "Al to 1 Al and 1 Cu; C to 1 Al"}}, "at_the_top": {"bonds_to_the_slab_Å": {"Al1–Cu(s)": [2.27], "Al1–Al(s)": [2.81], "C2–Al(s)": [2.08]}, "own_bonds_Å": {"Al1–C2": 2.54, "C2–C5": 1.54, "C5–C7": 1.53, "C5–C11": 1.53, "Al1–N19": 1.91, "C15–N19": 1.45, "Al1–C20": 2.33, "N19–C20": 1.34, "C20–C21": 1.49, "Al1–N25": 1.92, "C20–N25": 1.34, "N25–C26": 1.45}, "bader_charge_e": 0.36, "bader_charges_e": {"Al1": 2.0, "C2": -0.75, "C5": 0.07, "C7": 0.01, "C11": 0.02, "C15": 0.36, "N19": -1.37, "C20": 0.97, "C21": 0.02, "N25": -1.37, "C26": 0.36}, "work_function_eV": {"clean": 4.58, "with_it": 3.46}, "d_band_centre_of_the_bonded_atoms_when_clean_eV": -3.3, "largest_move_of_a_slab_atom_Å": 0.15, "wavenumbers_cm-1": "52i 35 41 48 56 69 73 75 81 99 112 127 134 148 164 201 212 236 243 258 279 290 333 366 395 509 512 560 588 591 594 792 800 897 931 936 941 984 1009 1051 1063 1088 1107 1127 1141 1148 1163 1206 1255 1281 1298 1345 1349 1362 1371 1384 1403 1417 1426 1428 1433 1441 1444 1445 1446 1448 1450 1492 1506 2744 2789 2863 2906 2908 2913 2921 2950 2953 2960 2973 2980 2996 2998 3006 3011 3015 3057", "structure_Å": "Al1 0.00 0.00 1.76; C2 0.65 -2.45 1.93; H3 1.71 -2.69 1.71; H4 0.77 -1.69 2.75; C5 -0.06 -3.65 2.58; H6 -0.11 -4.45 1.81; C7 -1.49 -3.33 3.00; H8 -1.50 -2.56 3.79; H9 -2.09 -2.95 2.15; H10 -2.00 -4.22 3.39; C11 0.76 -4.21 3.75; H12 0.27 -5.11 4.18; H13 0.86 -3.46 4.55; H14 1.77 -4.50 3.42; C15 -2.49 0.25 3.74; H16 -3.10 -0.30 3.01; H17 -2.88 1.28 3.81; H18 -2.62 -0.24 4.73; N19 -1.10 0.21 3.31; C20 -0.10 0.86 3.93; C21 -0.25 1.64 5.19; H22 -0.92 1.12 5.89; H23 0.72 1.80 5.68; H24 -0.69 2.62 4.97; N25 1.02 0.77 3.20; C26 2.27 1.42 3.52; H27 2.16 2.51 3.66; H28 2.98 1.26 2.69; H29 2.73 0.99 4.43; Cu(s) -0.51 0.21 -0.43; Al(s) 0.05 -2.15 -0.04"}}, "notes": ["Whatever has over nine atoms other than H is in a wider cell than the rest. Each energy is taken against its own cell's clean slab."], "run_times": ["a search for a fragment's poses with the learned potential PET-MAD (125 atoms): 1,154 s on 16 vCPUs (Intel Xeon).", "a search for a step's saddles with the learned potential PET-MAD (125 atoms): 1,824 s on 16 vCPUs (Intel Xeon).", "rev-vdW-DF2 search for a saddle and its ends in our DFT code, with the learned potential PET-MAD choosing the steps (125 atoms): 725 s on 16 vCPUs (AMD EPYC).", "rev-vdW-DF2 relaxation of a slab in our DFT code (96 atoms): 142 s on 16 vCPUs (Intel Xeon).", "rev-vdW-DF2 single point on a slab in our DFT code, with a search for lower electronic states, 3 runs (96 to 125 atoms): 40 to 200 s each on 16 vCPUs (Intel Xeon).", "r²SCAN+rVV10 single point on a slab in our DFT code, with a search for lower electronic states, 2 runs (96 to 125 atoms): 136 to 418 s each on 16 vCPUs (Intel Xeon).", "optB88-vdW single point on a slab in our DFT code, with a search for lower electronic states, 2 runs (96 to 125 atoms): 31 to 132 s each on 16 vCPUs (AMD EPYC, Intel Xeon).", "RPBE single point on a slab in our DFT code, with a search for lower electronic states, 2 runs (96 to 125 atoms): 27 to 35 s each on 16 vCPUs (AMD EPYC, Intel Xeon).", "searches for saddles and their ends with a learned potential, and not DFT (125 atoms): 28 s on one shared H100.", "rev-vdW-DF2 force constants of an adsorbate by finite differences in our DFT code, 5 runs (125 atoms): 732 to 1,874 s each on 16 vCPUs (AMD EPYC, Intel Xeon)."]}